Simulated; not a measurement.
{"formula": "Sc6PdGa5", "space_group": "Cmmm", "property": "electric field gradients and quadrupole couplings", "method": {"name": "r²SCAN", "program": "our DFT code", "known_error": "In our tests on 74 crystals, 83 quadrupole couplings of various elements lay typically 10% from the measured ones, and within 25% four times in five, though small ones can be far off."}, "notes": ["The gradients are for atoms at rest. Vzz is the tensor's principal value of largest size. A coupling is the size of eQVzz/h, for the isotope's tabulated quadrupole moment Q (Stone, IAEA, INDC(NDS)-0833, 2021). A site's number counts its element's sites in the structure's order.", "The gradient at Pd is what is left of large parts that cancel. In our repeats of gradients over 0.3 × 10²¹ V/m² that passed our other checks, our DFT code's and VASP's sizes differed by over a quarter at 3 of 36 sites of Pd and 12 of 55 of Pt."], "caution": "Some of these results are doubtful; see the notes after them.", "structure": {"cell": {"a": 4.707, "b": 14.119, "c": 6.715}, "sites": [["Sc", "4k", 0, 0, 0.2514], ["Sc", "8n", 0, 0.3339, 0.2472], ["Pd", "2b", 0.5, 0, 0], ["Ga", "2c", 0.5, 0, 0.5], ["Ga", "4i", 0, 0.1622, 0], ["Ga", "4j", 0, 0.1684, 0.5]], "relaxed_in": "r²SCAN", "starting_structure": "a calculated one from the Alexandria database"}, "values": {"sites": {"Sc1": {"Vzz_1e21_V_per_m2": -1.17, "asymmetry": 0.47, "isotope": "45Sc", "quadrupole_coupling_size_MHz": 6.24, "highest_NQR_line_MHz": 1.31}, "Sc2": {"Vzz_1e21_V_per_m2": -1.06, "asymmetry": 0.14, "isotope": "45Sc", "quadrupole_coupling_size_MHz": 5.66, "highest_NQR_line_MHz": 1.21}, "Pd": {"Vzz_1e21_V_per_m2": -1.22, "asymmetry": 0.38, "isotope": "105Pd", "quadrupole_coupling_size_MHz": 19.5, "highest_NQR_line_MHz": 5.7}, "Ga1": {"Vzz_1e21_V_per_m2": -3.08, "asymmetry": 0.29, "Vzz_axis": "along c", "isotope": "69Ga", "quadrupole_coupling_size_MHz": 12.7, "highest_NQR_line_MHz": 6.46}, "Ga2": {"Vzz_1e21_V_per_m2": 1.66, "asymmetry": 0.3, "Vzz_axis": "along c", "isotope": "69Ga", "quadrupole_coupling_size_MHz": 6.86, "highest_NQR_line_MHz": 3.48}, "Ga3": {"Vzz_1e21_V_per_m2": -0.96, "asymmetry": 0.4, "Vzz_axis": "along c", "isotope": "69Ga", "quadrupole_coupling_size_MHz": 3.99, "highest_NQR_line_MHz": 2.05}}}, "ground_state": {"method": "r²SCAN", "program": "our DFT code", "energy_above_hull_meV_per_atom": 38, "magnetic_order": "none"}, "notes_on_the_results": {"notes": ["By Löwdin's projections, Ga1's p orbital along the axis of Vzz holds 1.00 electrons, and the two across it 0.83 each on average; Ga2's p orbital along the axis of Vzz holds 0.82 electrons, and the two across it 0.91 each on average; Ga3's p orbital along the axis of Vzz holds 0.86 electrons, and the two across it 0.84 each on average. These counts move charge from anions to cations, so they compare only between sites with like neighbours, and to about 0.03 electron. In our tests an imbalance of under 0.2 electron followed the gradient poorly.", "At Sc1, Sc2 and Pd, a coarser mesh of k-points may change the gradient by up to a quarter, or by 0.04 × 10²¹ V/m² where it is small."]}, "run_times": {"this_property": ["Our DFT code, r²SCAN single point with electric field gradients (12 atoms, 900 k-points): 19 s on 16 vCPUs (AMD EPYC).", "Our DFT code, r²SCAN single point with electric field gradients (12 atoms, 384 k-points): 32 s on 4 vCPUs (AMD EPYC).", "Our DFT code, r²SCAN single point (12 atoms, 384 k-points): 36 s on 4 vCPUs (AMD EPYC).", "Together these used 9.6 vCPU-minutes."]}}